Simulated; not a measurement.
{"formula": "C5H6AgClN4O6", "space_group": "P-1", "property": "orbital make-up of the electronic states", "method": {"name": "r²SCAN+rVV10, with Löwdin's projections of the states", "program": "our DFT code", "known_error": "In our tests on 61 crystals, our DFT code and VASP agreed within 0.05 eV on a centre and 1 point on a share nine times in ten, but another choice of orbitals often changes a share by 10 to 60% of itself, and typically moves a centre by 0.1 eV, or by 0.3 for an early metal's d and 0.7 for a metal's p."}, "notes": ["Our DFT code projects the states on free atoms' orbitals, made orthogonal by Löwdin's method, and our own script averages over energy, so counts and shares are approximate.", "A shell's centre is the mean energy of the middle 80% of its filled states, over all its element's atoms, and its marks are the means around their 10% and 90% points. Its count includes its share of the bonds, so a formally empty shell has one too.", "Energies are from the valence-band top, and states are counted down to −12 eV. A shell may have gaps between its marks, so its centre is a mean and needn't be a level. Weight in a distant band can pull a mark far out, and the centre too.", "The shares of the highest filled and the lowest empty state are means over any states that are degenerate with them. Those within 0.3 eV can differ, since a flatter band nearby can outweigh that state.", "The rest of the states lies in shells that aren't named, such as most elements' outer s, or in no orbital, as between the atoms. Most metals' empty p shells aren't projected on, so their neighbours' counts and shares take in part of that weight.", "The remaining notes are on the crystal's structure and ground state.", "r²SCAN+rVV10 puts Cu's and Ag's filled d levels too high, so such a compound's gap is typically 0.6 to 1.1 eV too narrow, and can close."], "caution": "Some of these results are doubtful; see the notes after them.", "values": {"filled_shells": {"Ag 4d": {"electrons_per_atom": 9.8, "centre_eV": -2.03, "lower_mark_eV": -3.7, "upper_mark_eV": -0.8}, "C 2p": {"electrons_per_atom": 2.3, "centre_eV": -5.93, "lower_mark_eV": -9.6, "upper_mark_eV": -1.7}, "O 2p": {"electrons_per_atom": 4.7, "centre_eV": -4.32, "lower_mark_eV": -8.7, "upper_mark_eV": -1.6}, "N 2p": {"electrons_per_atom": 3.3, "centre_eV": -5.05, "lower_mark_eV": -9.8, "upper_mark_eV": -1.4}, "H 1s": {"electrons_per_atom": 0.5, "centre_eV": -7.23, "lower_mark_eV": -10.1, "upper_mark_eV": -4.9}, "Cl 3p": {"electrons_per_atom": 1.4, "centre_eV": -8.55, "lower_mark_eV": -9.0, "upper_mark_eV": -6.6}}, "shares_within_0.3_eV_of_the_valence_band_top_percent": {"Ag 4d": 62, "N 2p": 18, "O 2p": 5, "C 2p": 1, "the rest": 14}, "shares_within_0.3_eV_of_the_conduction_band_bottom_percent": {"C 2p": 70, "N 2p": 20, "O 2p": 4, "Ag 4d": 1, "the rest": 5}, "shares_of_the_highest_filled_state_percent": {"Ag 4d": 61, "N 2p": 18, "O 2p": 6, "C 2p": 1, "the rest": 14}, "shares_of_the_lowest_empty_state_percent": {"C 2p": 70, "N 2p": 20, "O 2p": 4, "Ag 4d": 1, "the rest": 5}}, "structure": {"cell": {"a": 5.426, "b": 8.647, "c": 11.098, "alpha": 73.46, "beta": 82.61, "gamma": 73.62}, "sites": [["Ag", "2i", 0.2051, 0.0423, 0.407], ["C", "2i", 0.0355, 0.2362, 0.6076], ["C", "2i", 0.071, 0.5934, 0.249], ["C", "2i", 0.2567, 0.6731, 0.1954], ["C", "2i", 0.2868, 0.8028, 0.2426], ["C", "2i", 0.3372, 0.3324, 0.5], ["O", "2i", 0.159, 0.9118, 0.8906], ["O", "2i", 0.0845, 0.7123, 0.801], ["O", "2i", 0.2536, 0.2189, 0.9725], ["O", "2i", 0.3674, 0.8761, 0.6944], ["O", "2i", 0.5107, 0.3329, 0.1169], ["O", "2i", 0.4528, 0.8894, 0.1942], ["N", "2i", 0.0754, 0.3578, 0.6532], ["N", "2i", 0.144, 0.8446, 0.3419], ["N", "2i", 0.2011, 0.219, 0.5095], ["N", "2i", 0.269, 0.4209, 0.5837], ["H", "2i", 0.0294, 0.4948, 0.2198], ["H", "2i", 0.1274, 0.1582, 0.0151], ["H", "2i", 0.3229, 0.2484, 0.0371], ["H", "2i", 0.3776, 0.638, 0.1172], ["H", "2i", 0.4337, 0.1495, 0.8795], ["H", "2i", 0.4906, 0.3504, 0.4295], ["Cl", "2i", 0.2752, 0.7919, 0.817]], "relaxed_in": "r²SCAN+rVV10", "starting_structure": "a measured one from the Crystallography Open Database"}, "ground_state": {"method": "r²SCAN+rVV10", "program": "our DFT code", "energy_above_hull_meV_per_atom": 538, "magnetic_order": "none"}, "notes_on_the_results": {"notes": ["What a shell has below the lowest energy that is counted, as in the 2s bands of N, O and F, is left out, so its count can be short. That limit may run through a band here, so the marks and centres of H 1s may depend on it.", "The remaining notes are on the crystal's structure and ground state.", "The crystal's relaxation moved far from the starting structure.", "Its volume ends 6% smaller than in the measured structure from which it began. The calculation leaves out thermal and zero-point expansion."]}, "run_times": {"this_property": ["Our DFT code, r²SCAN+rVV10 single point with density of states (46 atoms, 45 k-points, 462-point k-mesh for the density of states): 3.0 min on 16 vCPUs (AMD EPYC)."]}}